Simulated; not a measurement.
{"what": "Decomposition of Rh(C2H4)2Cp in the gas", "formula": "RhC9H13", "abbreviations": {"Cp": "cyclopentadienyl, C5H5"}, "about": "The first step by which one uncharged molecule falls into two, in the gas, which competes with atomic layer deposition. Routes of several steps, chains of radicals, reactions between molecules and those on surfaces weren't searched, and any of them can be far faster. The molecule is a precursor, a co-reactant or a possible by-product of a cycle that deposits a conductor, and may never have been made. Formulas show which atoms are joined, and no multiple bonds.", "method": {"program": "Our DFT code, in Gaussian basis sets, with all electrons and scalar relativity (X2C), but for the values that are marked as in plane waves.", "search": "The learned potential OrbMol-v2 searched each species' shapes, conformers and spins. It also ranked the breaking of every bond outside a ring, and the usual eliminations, in which an atom or group moves through a ring of up to six to another that then leaves. It sought the saddles of up to six with low products. DFT followed the loss of each ligand from a metal, and what the potential found likeliest of the rest. Retro-ene steps, those that break two bonds of a ring, and most within one alkyl group weren't searched.", "structures": "The lowest few forms of each low spin, and the saddles, were relaxed in PBE0-D3(BJ), which also gave the harmonic vibrations. That used x2c-TZVPPall on C and H, and the energies' basis on other atoms.", "energies": "Single points on those structures, each with a search for lower electronic states, in x2c-TZVPPall (quadruple zeta from K on) with added diffuse functions, and with no counterpoise correction. Open shells are unrestricted, and so is a singlet where that lowers it. Each species has the spin that is lowest in ωB97M-V, which is the main method, and a saddle has the molecule's. ωB97M(2) is a double hybrid, which can fail badly for a partly filled d shell.", "CCSD(T)": "On restricted Hartree–Fock orbitals, in x2c-TZVPPall, plus MP2's change on going to x2c-QZVPPall with added diffuse functions. Hf to Hg instead have cc-pwCVTZ-PP and cc-pwCVQZ-PP, with core potentials. The valence is correlated, with any shells just under it. It isn't extrapolated to a complete basis.", "ωB97M-V in PySCF": "A repeat in a second code, PySCF, on the same structures, in def2-TZVPPD, which has core potentials beyond Kr and otherwise no relativity.", "plane_waves": "Four functionals that are used on metals' surfaces are shown for comparison, and enter no rate. They are PAW single points on the same structures and spins, with 10 Å or more between periodic images, and cutoffs centred on 510 or 570 eV. RPBE has no dispersion, and optB88-vdW is close kin to rev-vdW-DF2, so their agreement shows little.", "thermal_terms": "An ideal gas of rigid rotors with unscaled harmonic vibrations, in one conformer. The entropy of modes under about 100 cm⁻¹ is damped by Grimme's formula. All the methods share these terms, and the spin–orbit shift.", "charges_and_bond_orders": "Intrinsic charges come from our DFT code's own form of intrinsic atomic orbitals, and bond orders are Wiberg–Mayer indices in similar orbitals.", "rates": "A channel with a saddle has transition-state theory's rate, with no tunnelling. One without is a rough ceiling, as no path was calculated: the equilibrium constant, times the rate at which its products would rejoin at every collision of hard spheres 5 Å across. That ceiling and kT/h cap every channel. A barrier to rejoining, a change of spin or the need to line up can make the real rate lower by powers of ten. Each is then slowed to 100 Pa of N2 by Lindemann and Hinshelwood's formula, with strong collisions and harmonic states. They're forward rates alone, and an error of 10 kJ/mol changes one 8-fold at 300 °C. The shared entropies' error can be tenfold too, and isn't in the spread."}, "check_against_measurements": "On 25 measured binding enthalpies of neutral ligands (mostly CO on transition metals, and amines and ethers on group 13), ωB97M-V is off by a mean of 13 kJ/mol (12%), and misses the marks that were set beforehand. On 30 measured transition metals' bond enthalpies (nearly all to F, Cl or methyl, and none of them to Zr or Hf), ωB97M-V is off by a mean of 18 kJ/mol (4.8%), and passes the marks that were set beforehand. Those had too few cases like this molecule's fastest channel to check it. Against 5 measured rates of silanes' and aluminium alkyls' eliminations at high pressure, the rates were off by a mean factor of 18.1 in ωB97M-V, 19.8 in PBE0-D3(BJ) and 86.0 in r²SCAN-D4. As free-energy barriers, in ωB97M-V, 8 differences between them of over 0.2 eV (0.68 on average) were 29% off, and 100% had the right sign. So ωB97M-V missed our pass mark (tenfold, with differences under 50% off and 85% right in sign). No transition metal's rate was checked, nor the slowing at low pressure.", "searched": {"starts_of_the_molecule": 42, "channels_ranked_by_the_learned_potential": 6, "saddles_sought": 0, "saddles_that_it_found": 0}, "doubts": ["Some of these results are doubtful; see the notes after them."], "channels": [{"reaction": "Rh(C2H4)2Cp → Rh(C2H4)Cp + C2H4", "how": "a ligand leaves the metal", "products_less_the_molecule": {"enthalpy_at_298_K_kJ_per_mol": {"ωB97M-V": 158.1, "PBE0-D3(BJ)": 171.8, "r²SCAN-D4": 180.9, "ωB97M(2)": 181.3, "CCSD(T)": 173.2, "ωB97M-V in PySCF": 158.1}, "agreement": "They agree on its sign, and span 23 kJ/mol, or 15% of ωB97M-V's.", "the_same_in_plane_waves": {"rev-vdW-DF2": 172.5, "r²SCAN+rVV10": 185.8, "optB88-vdW": 169.0, "RPBE": 122.1}, "spin–orbit_shift_within_those_kJ_per_mol (self-consistent two-component PBE0's)": -0.5, "PBE0-D3(BJ)_entropy_at_298_K_and_1_bar_J_per_mol_K": 159}, "ceiling_on_the_forward_rate_at_300_°C": {"log10_per_s_in_100_Pa_of_N2": {"ωB97M-V": 3.8, "PBE0-D3(BJ)": 2.6, "r²SCAN-D4": 1.7, "ωB97M(2)": 1.7, "CCSD(T)": 2.4}, "in_ωB97M-V": {"at_high_pressure": {"log10_per_s": 3.8, "Arrhenius_energy_kJ_per_mol": 156, "log10_of_the_prefactor_per_s": 18.0}, "log10_of_the_share_of_10_Pa_of_this_reactant_that_this_step_alone_would_split_at_equilibrium": -1.0}}}, {"reaction": "Rh(C2H4)2Cp → Rh(C2H4)2 + Cp", "how": "a ligand leaves the metal", "products_less_the_molecule": {"enthalpy_at_298_K_kJ_per_mol": {"ωB97M-V": 328.4, "PBE0-D3(BJ)": 330.2, "r²SCAN-D4": 336.1, "ωB97M(2)": 386.3, "CCSD(T)": 368.5, "ωB97M-V in PySCF": 327.9}, "agreement": "They agree on its sign, and span 58 kJ/mol, or 18% of ωB97M-V's.", "the_same_in_plane_waves": {"rev-vdW-DF2": 345.5, "r²SCAN+rVV10": 343.4, "optB88-vdW": 331.7, "RPBE": 262.9}, "spin–orbit_shift_within_those_kJ_per_mol (self-consistent two-component PBE0's)": -2.2, "PBE0-D3(BJ)_entropy_at_298_K_and_1_bar_J_per_mol_K": 197}, "ceiling_on_the_forward_rate_at_300_°C": {"log10_per_s_in_100_Pa_of_N2": {"ωB97M-V": -9.9, "PBE0-D3(BJ)": -10.1, "r²SCAN-D4": -10.6, "ωB97M(2)": -15.2, "CCSD(T)": -13.6}, "in_ωB97M-V": {"at_high_pressure": {"log10_per_s": -9.9, "Arrhenius_energy_kJ_per_mol": 326, "log10_of_the_prefactor_per_s": 19.8}, "log10_of_the_share_of_10_Pa_of_this_reactant_that_this_step_alone_would_split_at_equilibrium": -7.8}}}], "these_channels_together": {"conditions": "10 Pa of the vapour in 100 Pa of N2. In ωB97M-V at 300 °C the fastest is Rh(C2H4)2Cp → Rh(C2H4)Cp + C2H4, which has only a ceiling. It's for single molecules, with no oligomer counted.", "fastest_of_them_at_300_°C": "the same in every method", "log10_of_the_ceiling_on_the_forward_rate_per_s": {"100 °C": {"ωB97M-V": -3.8, "PBE0-D3(BJ)": -5.8, "r²SCAN-D4": -7.0, "ωB97M(2)": -7.1, "CCSD(T)": -6.0}, "200 °C": {"ωB97M-V": 0.8, "PBE0-D3(BJ)": -0.7, "r²SCAN-D4": -1.7, "ωB97M(2)": -1.7, "CCSD(T)": -0.9}, "300 °C": {"ωB97M-V": 3.8, "PBE0-D3(BJ)": 2.6, "r²SCAN-D4": 1.7, "ωB97M(2)": 1.7, "CCSD(T)": 2.4}, "400 °C": {"ωB97M-V": 5.6, "PBE0-D3(BJ)": 4.8, "r²SCAN-D4": 4.1, "ωB97M(2)": 4.1, "CCSD(T)": 4.7}}, "spread_across_methods_in_powers_of_ten": {"100 °C": 3.3, "200 °C": 2.6, "300 °C": 2.1, "400 °C": 1.5}, "°C_at_which_the_ceiling_on_the_forward_rate_reaches_0.01_per_s": {"ωB97M-V": 135, "PBE0-D3(BJ)": 170, "r²SCAN-D4": 195, "ωB97M(2)": 195, "CCSD(T)": 175}, "°C_at_which_Rh(C2H4)2Cp → Rh(C2H4)Cp + C2H4_alone_would_split_1%_of_10_Pa_of_its_reactant_at_equilibrium": {"ωB97M-V": 230, "PBE0-D3(BJ)": 275, "r²SCAN-D4": 305, "ωB97M(2)": 305, "CCSD(T)": 280}}, "species": [{"species": "Rh(C2H4)2Cp", "spin_in_ωB97M-V": "singlet", "spins_relaxed_in_DFT": ["singlet"], "in_PBE0-D3(BJ)": {"ligands": [{"ligand": "C2H4", "count": 2, "distances_Å": {"Rh–C": [2.105, 2.109]}, "summed_bond_order": 1.07, "intrinsic_charge_e": -0.2}, {"ligand": "Cp", "count": 1, "distances_Å": {"Rh–C": [2.211, 2.214, 2.24, 2.272, 2.272]}, "summed_bond_order": 1.08, "intrinsic_charge_e": -0.35}], "centre's_charge_e": {"intrinsic": 0.76, "Bader": 0.51}, "dipole_moment_D": 0.77, "highest_filled_level_eV": -5.74, "orbital_gap_eV": 5.27, "zero_point_energy_kJ_per_mol": 507.7, "entropy_at_298_K_J_per_mol_K": 428, "atoms_Å": "Rh 0.000 0.000 0.000; C 0.005 1.606 -1.368; H 1.029 1.881 -1.595; H -0.621 2.438 -1.071; C -0.568 0.471 -1.971; H -1.637 0.428 -2.138; H 0.012 -0.125 -2.667; C -2.047 -0.113 0.479; H -2.236 -1.005 1.067; H -2.698 -0.004 -0.379; C -1.488 1.025 1.088; H -1.242 1.009 2.144; H -1.708 2.012 0.700; C 1.493 -0.413 1.662; H 1.518 0.140 2.587; C 2.214 -0.112 0.495; H 2.895 0.714 0.361; C 1.864 -1.080 -0.497; H 2.264 -1.122 -1.499; C 0.969 -2.018 0.080; H 0.557 -2.891 -0.399; C 0.695 -1.570 1.398; H 0.039 -2.051 2.107"}}, {"species": "Rh(C2H4)Cp", "spin_in_ωB97M-V": "singlet", "spins_relaxed_in_DFT": ["singlet", "triplet"], "other_low_spins'_electronic_energies_over_it_kJ_per_mol": {"triplet": {"ωB97M-V": 31.9, "PBE0-D3(BJ)": 29.6, "r²SCAN-D4": 27.5, "ωB97M(2)": 46.2}}, "in_PBE0-D3(BJ)": {"ligands": [{"ligand": "C2H4", "count": 1, "distances_Å": {"Rh–C": [2.062, 2.062]}, "summed_bond_order": 1.2, "intrinsic_charge_e": -0.33}, {"ligand": "Cp", "count": 1, "distances_Å": {"Rh–C": [2.061, 2.217, 2.218, 2.27, 2.27]}, "summed_bond_order": 1.53, "intrinsic_charge_e": -0.28}], "centre's_charge_e": {"intrinsic": 0.61, "Bader": 0.43}, "atoms_Å": "Rh 0.000 0.000 0.000; C -0.616 0.455 -1.915; H -0.073 -0.141 -2.648; H -0.629 1.516 -2.142; C -1.680 -0.148 -1.187; H -1.927 -1.191 -1.380; H -2.524 0.441 -0.845; C 1.257 1.603 0.875; H 1.825 2.306 0.287; C 1.715 0.409 1.430; H 2.711 0.003 1.332; C 0.637 -0.206 2.169; H 0.706 -1.140 2.706; C -0.494 0.604 2.076; H -1.454 0.435 2.536; C -0.155 1.684 1.177; H -0.805 2.504 0.909"}}, {"species": "C2H4", "spin_in_ωB97M-V": "singlet", "in_PBE0-D3(BJ)": {"bond_lengths_Å": {"C–H": [1.08], "C–C": [1.32]}, "atoms_Å": "C 0.000 0.000 0.000; H 0.339 -0.491 0.905; H 0.673 0.726 -0.442; C -1.177 -0.274 -0.539; H -1.516 0.216 -1.444; H -1.849 -1.000 -0.097"}}, {"species": "Rh(C2H4)2", "spin_in_ωB97M-V": "doublet", "spins_relaxed_in_DFT": ["doublet"], "in_PBE0-D3(BJ)": {"ligands": [{"ligand": "C2H4", "count": 2, "distances_Å": {"Rh–C": [2.121, 2.122]}, "summed_bond_order": 1.06, "intrinsic_charge_e": -0.19}], "centre's_charge_e": {"intrinsic": 0.38, "Bader": 0.32}, "atoms_Å": "Rh 0.000 0.000 0.000; C -0.904 -0.579 -1.830; H -1.325 0.307 -2.296; H -0.170 -1.118 -2.421; C -1.562 -1.204 -0.779; H -1.351 -2.240 -0.533; H -2.507 -0.817 -0.410; C 0.794 1.423 1.357; H 0.990 2.343 0.815; H 0.111 1.510 2.198; C 1.666 0.348 1.264; H 2.557 0.410 0.646; H 1.678 -0.423 2.030"}}, {"species": "Cp", "spin_in_ωB97M-V": "doublet", "in_PBE0-D3(BJ)": {"bond_lengths_Å": {"C–H": [1.08], "C–C": [1.36, 1.37, 1.42, 1.44, 1.47]}, "atoms_Å": "C 0.000 0.000 0.000; H 0.212 0.166 -1.048; C 0.111 0.969 1.029; H 0.420 1.994 0.902; C -0.247 0.355 2.200; H -0.275 0.806 3.182; C -0.596 -1.044 1.906; H -0.916 -1.769 2.640; C -0.442 -1.245 0.572; H -0.614 -2.160 0.027"}}], "relaxed_again_in_plane_waves": {"method": "From the same search, relaxed in rev-vdW-DF2 with the spin held, and with vibrations by finite differences. Its entropy is harmonic, at 1 bar, with softer modes raised to 50 cm⁻¹.", "species": [{"species": "Rh(C2H4)2Cp", "in_rev-vdW-DF2": {"spin": "singlet", "entropy_at_298_K_J_per_mol_K": 427, "wavenumbers_cm⁻¹_(imaginary_as_negative)": "-27 -5 151 155 228 237 304 321 330 418 426 486 516 575 580 711 724 755 767 794 798 812 813 819 871 875 882 885 912 934 956 963 979 1001 1037 1041 1104 1179 1180 1188 1193 1242 1335 1347 1394 1417 1424 1432 1475 1489 3017 3018 3021 3022 3081 3083 3103 3108 3127 3128 3142 3152 3159"}}]}, "notes_on_the_results": {"doubts": ["ωB97M-V's energy of Rh(C2H4)2Cp → Rh(C2H4)2 + Cp is 40 kJ/mol below CCSD(T)'s 389 (both electronic), so the main value is unsure.", "The energy of Rh(C2H4)2Cp → Rh(C2H4)2 + Cp by ωB97M(2) lies 50 kJ/mol outside the other functionals' 349 to 356 (all electronic). Either side may be wrong."]}, "run_times": ["search over shapes, conformers and spins, with the learned potential OrbMol-v2, 5 runs (6 to 23 atoms): 13 to 141 s each on 4 vCPUs (AMD EPYC, Intel Xeon).", "rev-vdW-DF2 relaxations and vibrations in plane waves, in our DFT code (23 atoms): 1,396 s on 8 vCPUs (AMD EPYC).", "single points in four functionals in plane waves, in our DFT code, 6 runs (6 to 23 atoms): 67 to 175 s each on 8 vCPUs (AMD EPYC).", "PBE0-D3(BJ) relaxations and vibrations, in our DFT code, 2 runs (17 to 23 atoms): 231 to 514 s each on 8 vCPUs (AMD EPYC).", "single points in four functionals, with PBE0's charges and bond orders, in our DFT code, 3 runs (17 to 23 atoms): 212 to 476 s each on 8 vCPUs (AMD EPYC).", "survey of the ways to fall apart, with the learned potential OrbMol-v2 (23 atoms): 52 s on 4 vCPUs (AMD EPYC).", "PBE0 single points without and with spin–orbit coupling, in our DFT code, 2 runs (17 to 23 atoms): 15 to 24 s each on 8 vCPUs (AMD EPYC).", "CCSD(T) in a triple-zeta basis, and MP2 in a quadruple-zeta one, in our DFT code (23 atoms): 30 s on one H200.", "CCSD(T) in a triple-zeta basis, and MP2 in a quadruple-zeta one, in our DFT code, 2 runs (13 to 17 atoms): 328 to 683 s each on 16 vCPUs (AMD EPYC).", "PBE0-D3(BJ) relaxations and vibrations, in our DFT code, 3 runs (6 to 13 atoms): 13 to 381 s each on 4 vCPUs (AMD EPYC).", "single points in four functionals, with PBE0's charges and bond orders, in our DFT code, 3 runs (6 to 13 atoms): 11 to 299 s each on 4 vCPUs (AMD EPYC).", "PBE0 single points without and with spin–orbit coupling, in our DFT code, 3 runs (6 to 13 atoms): 3 to 100 s each on 4 vCPUs (AMD EPYC).", "CCSD(T) in a triple-zeta basis, and MP2 in a quadruple-zeta one, in our DFT code (6 atoms): 8 s on 4 vCPUs (AMD EPYC).", "CCSD(T) in a triple-zeta basis, and MP2 in a quadruple-zeta one, in our DFT code (10 atoms): 84 s on 8 vCPUs (AMD EPYC)."]}